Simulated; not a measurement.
{"subject": "Diffusion of one Pt adatom on one layer of pseudomorphic Pt on Ir(111)", "series": ["Adatoms on one layer of pseudomorphic Pt on Ir(111), in which the adatom changes", "Pt adatoms on Ir(111), with a pseudomorphic cap beneath them, in which the cap changes"], "substrate": "The cell has Ir₄₈Pt₁₆ and one adatom, in 10.84 × 10.84 Å at 60°, and is 22.1 Å high. It was cut from the fcc crystal (a = 3.834 Å in r²SCAN+rVV10), with close-packed rows along x, and its lowest 32 atoms are held. The added element's arrangement is a chosen model, begun on the sites that continue the metal's own stacking, and wasn't compared with others, such as mixed, clustered or misfitted ones. The clean slab was relaxed in each semilocal method, also from one random shake, which found nothing lower by over 0.02 eV. No other reconstruction was tried, whatever the real face does.", "method": {"r²SCAN+rVV10": "Plane-wave PAW in the DFT code, with a cutoff of 570 eV (the middle of a smooth one), 3 × 3 k-points centred on Γ, Gaussian smearing of 0.15 eV extrapolated to zero, and a dipole correction. Sites and saddles were run without spin, unless a test of each found a lower magnetic state. Each site and saddle is converged to 0.03 eV/Å on DFT's own forces, and each saddle's DFT curvature along its path is negative or nearly zero, unless a doubt says otherwise. Forces had an SCF tolerance of 1e-6 eV an atom, which is looser than the default. Each energy had the default, and the program's search for lower electronic states.", "PBEsol": "Converged in the same way at its own lattice constant (-0.1%), with a cutoff of 420 eV. Its points began at r²SCAN+rVV10's, and it had no search of its own for other sites or paths.", "RPBE": "Converged in the same way at its own lattice constant (+1.4%), with a cutoff of 420 eV. Its points began at r²SCAN+rVV10's, and it had no search of its own for other sites or paths.", "search": "The learned potential PET-MAD-S v1.6.0, corrected to this case's 8 r²SCAN+rVV10 points, proposed the structures. From 6 unlike places it found 2 sites and traced 2 paths between sites, and 4 exchanges with one surface atom, of which DFT followed the lowest if it came within about 0.6 eV of the hops. Every energy here is DFT's, but which sites a saddle joins, and the stability of each point in other directions, rest on that corrected potential. An exchange that DFT didn't follow can still end far below the adatom's lowest site.", "left_out": "The energies have no zero-point or thermal part, and no spin–orbit coupling. The cell is neutral, and the surface has no defects but those named."}, "known_errors": ["No measurement on a strained, capped, alloyed or partly covered metal was compared. Against 87 measured barriers on flat faces, mostly of metals, r²SCAN+rVV10's median error is 26% (0.08 eV), more often too high than too low, which misses our mark of 20%. Between cases that share an adatom or a substrate and differ by over 0.1 eV, it has the right order in 169 of 186 pairs, with a mean error of 47% of the mean difference. The measurements have errors too, and those of different laboratories sometimes differ severalfold. On the 67 that all three have, the median errors are 25% in r²SCAN+rVV10, 26% in PBEsol and 19% in RPBE.", "Against 26 measured adsorption energies of metal atoms, nearly all on metals, r²SCAN+rVV10's median error is 26% (0.53 eV; always guessing the measured median gives 15%), and it binds too strongly in 21. That misses our mark of 10%.", "A harder search from other starts, begun on another potential, was made for 24 random cases of this sort. It changed none of 31 barriers by over 0.03 eV, and 2 more had a value in only one of the searches. Rearranged structures are only met by chance, and it met one over 0.1 eV below the usual search's lowest in 1 of those cases. In one its lowest site was 1.6 eV (20%) higher.", "In 15 random cases on flat metals, two more layers with a finer k-mesh and more vacuum changed barriers by a mean of 0.01 eV (2% of their mean size) and at most 0.03 eV, and adsorption energies by a mean of 0.04 eV (1% or less of their mean size) and at most 0.14 eV. In 1 case the larger cell gave no barrier. In one more the two cells' lowest sites were unlike structures, 2.8 eV apart.", "In 11 random cases on flat metals, a wider cell changed barriers by a mean of 0.01 eV (3% of their mean size) and at most 0.07 eV, and adsorption energies by a mean of 0.04 eV (1% of their mean size) and at most 0.11 eV. In one more the two cells' lowest sites were unlike structures, 1.1 eV apart."], "meanings": "An adsorption energy is from the clean slab and the free atom, and is negative where the atom binds. A barrier for hopping is the highest saddle on the lowest route that was found from the adatom's lowest site to a copy of it, less that site's energy. A structure counts as rearranged, and not as a site, if an atom of the slab has left its place, or if the adatom lies over 2 Å below where it would touch the slab from above (by covalent radii).", "energies_eV": {"barrier for hopping, in the easiest direction": {"r²SCAN+rVV10": 0.269, "PBEsol": 0.259, "RPBE": 0.232}, "adsorption energy": {"r²SCAN+rVV10": -4.501, "PBEsol": -4.744, "RPBE": -3.556}}, "agreement_between_methods": ["The barrier for hopping spans 0.037 eV among these 3 methods, or 15% of their mean size.", "The adsorption energy spans 1.188 eV among these 3 methods, or 28% of their mean size.", "They agree on the sign of each energy that more than one of them gives."], "rates_per_second": {"about": "At 25, 100, 250 and 400 °C, for crossing one copy of that saddle from the site that its barrier counts from, by transition-state theory with no tunnelling or recrossing. Every method takes r²SCAN+rVV10's prefactors, which treat the adatom alone, on a held slab, as a quantum harmonic oscillator. The prefactors haven't been checked against measurements, and an error of 0.1 eV in a barrier changes a rate 49-fold at 25 °C and 5.6-fold at 400 °C.", "hopping, in the easiest direction": {"prefactor": "1.7e12, 1.7e12, 1.7e12, 1.7e12 (from vibrations of 2.1, 2.1 and 4.5 THz at the site, and 2.6 and 4.5 THz across the saddle)", "r²SCAN+rVV10": "4.9e7, 4.0e8, 4.4e9, 1.7e10", "PBEsol": "7.2e7, 5.4e8, 5.5e9, 2.0e10", "RPBE": "2.0e8, 1.3e9, 9.9e9, 3.1e10", "fastest_over_slowest": "4.2, 3.2, 2.3, 1.9"}}, "routes_in_r²SCAN+rVV10": {"barrier for hopping, in the easiest direction": "Routes of this height span the whole plane. On the corrected potential one of them has 2 moves, of 1.6 and 1.6 Å, and advances by (-1.4, -2.4) Å."}, "sites_and_saddles_in_r²SCAN+rVV10": {"lowest site": {"place": "an fcc hollow (above no atom of the second layer)", "nearest_neighbours_A": "3 Pt at 2.58", "height_over_the_clean_slab's_outermost_atom_A": 2.02, "most_displaced_atom_of_the_slab": "Pt, by 0.04 Å", "adatom's_Bader_charge_e": -0.08, "adatom's_Hirshfeld_moment_muB": 0.0, "change_in_the_work_function_eV": -0.36, "atoms_around_the_adatom_A": "Pt 0.00 0.00 0.00; Pt 1.39 -0.80 -2.02; Pt -1.39 -0.80 -2.02; Pt 0.00 1.60 -2.02; Pt 0.00 -3.14 -2.02; Pt 2.72 1.57 -2.02; Pt -2.72 1.57 -2.02"}, "saddle of the hop": {"energy_over_the_lowest_site_eV": 0.269, "place": "a bridge", "nearest_neighbours_A": "2 Pt at 2.52, 1 Pt at 3.00", "height_over_the_clean_slab's_outermost_atom_A": 2.04, "most_displaced_atom_of_the_slab": "Pt, by 0.08 Å", "adatom's_Bader_charge_e": -0.08, "adatom's_Hirshfeld_moment_muB": 0.0, "change_in_the_work_function_eV": -0.33, "adatom's_rough_share_of_the_motion_along_the_path": 0.96, "atoms_around_the_adatom_A": "Pt 0.00 0.00 0.00; Pt 0.76 1.19 -2.08; Pt -0.65 -1.26 -2.08; Pt -1.95 1.13 -1.98; Pt 2.07 -1.20 -1.99; Pt -0.63 3.51 -2.04; Pt -3.36 -1.21 -2.04; Pt 3.46 1.15 -2.04; Pt 0.74 -3.57 -2.04"}, "other site 1": {"energy_over_the_lowest_site_eV": 0.115, "place": "an hcp hollow (above an atom of the second layer)", "nearest_neighbours_A": "3 Pt at 2.59", "height_over_the_clean_slab's_outermost_atom_A": 2.04, "most_displaced_atom_of_the_slab": "Pt, by 0.02 Å", "adatom's_Bader_charge_e": -0.07, "adatom's_Hirshfeld_moment_muB": 0.0, "change_in_the_work_function_eV": -0.37, "atoms_around_the_adatom_A": "Pt 0.00 0.00 0.00; Pt 1.38 0.80 -2.04; Pt 0.00 -1.59 -2.04; Pt -1.37 0.79 -2.04; Pt 2.72 -1.57 -2.04; Pt -2.72 -1.57 -2.04; Pt 0.00 3.15 -2.04"}}, "clean_surface": {"work_function_eV": {"r²SCAN+rVV10": 5.59, "PBEsol": 5.6, "RPBE": 5.33}, "top_layer's_d_band_centre_from_the_Fermi_level_eV": {"r²SCAN+rVV10": {"Pt": -2.83}}}, "free_atom": {"moment_muB": {"r²SCAN+rVV10": 2.0, "PBEsol": 2.0, "RPBE": 2.0}, "has_fractional_occupations_in": ["PBEsol"]}, "run_times": ["r²SCAN+rVV10 relaxation of a bulk metal in the DFT code (1 atoms): 12 s on 8 vCPUs (AMD EPYC).", "r²SCAN+rVV10 relaxation of a clean slab (64 atoms): 517 s on 16 vCPUs (AMD EPYC).", "search for sites and paths on the learned potential PET-MAD-S v1.6.0 (65 atoms): 311 s on 8 vCPUs (AMD EPYC).", "r²SCAN+rVV10 single points that steer the search in the DFT code, 2 runs (65 atoms): 320 to 617 s each on 16 vCPUs (Intel Xeon, Intel Xeon 6975P-C).", "search for sites and paths on the learned potential PET-MAD-S v1.6.0, corrected to the DFT points so far, 2 runs (65 atoms): 135 to 266 s each on 8 vCPUs (AMD EPYC).", "r²SCAN+rVV10 points that settle a minimum, and its search for lower states, in the DFT code, 2 runs (65 atoms): 957 to 980 s each on 16 vCPUs (Intel Xeon 6975P-C).", "r²SCAN+rVV10 points that settle a saddle, and its search for lower states, in the DFT code (65 atoms): 2,528 s on 16 vCPUs (Intel Xeon).", "r²SCAN+rVV10 single point of a clean slab, with the search for lower states, in the DFT code (64 atoms): 705 s on 16 vCPUs (AMD EPYC).", "r²SCAN+rVV10 states of a free atom in the DFT code (1 atoms): 323 s on 8 vCPUs (AMD EPYC).", "r²SCAN+rVV10 single points for the adatom's vibrations in the DFT code, 2 runs (65 atoms): 444 to 571 s each on 16 vCPUs (Intel Xeon, Intel Xeon 6975P-C).", "PBEsol relaxation of a bulk metal in the DFT code (1 atoms): 8 s on 8 vCPUs (AMD EPYC).", "PBEsol relaxation of a clean slab, 2 runs (64 atoms): 18 to 175 s each on 16 vCPUs (AMD EPYC).", "PBEsol single point of a clean slab, with the search for lower states, in the DFT code (64 atoms): 294 s on 16 vCPUs (AMD EPYC).", "PBEsol states of a free atom in the DFT code (1 atoms): 16 s on 8 vCPUs (AMD EPYC).", "PBEsol points that settle a minimum, and its search for lower states, in the DFT code, 2 runs (65 atoms): 307 to 401 s each on 16 vCPUs (AMD EPYC, Intel Xeon).", "PBEsol points that settle a saddle, and its search for lower states, in the DFT code (65 atoms): 307 s on 16 vCPUs (Intel Xeon 6975P-C).", "RPBE relaxation of a bulk metal in the DFT code (1 atoms): 9 s on 8 vCPUs (AMD EPYC).", "RPBE relaxation of a clean slab, 2 runs (64 atoms): 16 to 211 s each on 16 vCPUs (AMD EPYC).", "RPBE single point of a clean slab, with the search for lower states, in the DFT code (64 atoms): 205 s on 16 vCPUs (AMD EPYC).", "RPBE states of a free atom in the DFT code (1 atoms): 24 s on 8 vCPUs (AMD EPYC).", "RPBE points that settle a minimum, and its search for lower states, in the DFT code, 2 runs (65 atoms): 320 to 334 s each on 16 vCPUs (Intel Xeon, Intel Xeon 6975P-C).", "RPBE points that settle a saddle, and its search for lower states, in the DFT code (65 atoms): 663 s on 16 vCPUs (Intel Xeon)."]}